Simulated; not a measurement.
{"formula": "ZrNiPtZn", "space_group": "I-4m2", "property": "relaxed structure and formation energy", "method": {"name": "r²SCAN", "program": "dft", "known_error": "On magnetic metals in our tests, it missed measured formation enthalpies by 0.08 eV per atom and volumes by 2% on average. Its competing phases and elements may have used any of our builds. Put on one zero, their energies agreed within 0.13 meV per atom in nine of ten, but about one magnetic run in fifty ended in another state."}, "notes": ["A learned potential took the relaxation's first steps, and DFT finished it. No distortion of lower symmetry was looked for, except any that an order of spins or orbitals brings, so the crystal may be unstable against one.", "The values with spin–orbit coupling rest on a further run, with no atom moved and the spins started along c. All the others leave it out.", "The hull is built from a list of measured and predicted phases of these elements, in the same method. Most of those were relaxed by a learned potential and then loosely by DFT, which in a few left the potential's cell as it was.", "In our tests the cohesive energies of 22 transition metals missed by 0.4 eV per atom on average, and a compound carries its elements' errors in proportion.", "The states at the Fermi level are averaged over about 0.1 eV.", "The formation energy is relative to ω-Zr (lower in r²SCAN than its usual form), ferromagnetic fcc Ni, fcc Pt and hcp Zn.", "Our list of phases has no other structure of this formula, so none was compared."], "caution": "Some of these results are doubtful; see the notes after them.", "values": {"formation_energy_eV_per_atom": -0.666, "energy_above_hull_meV_per_atom": 71, "cohesive_energy_eV_per_atom": 5.04, "band_gap_eV": 0.0, "states_at_fermi_level_per_eV_per_atom": 0.35, "unenhanced_sommerfeld_coefficient_mJ_per_K2_per_mol_of_atoms": 0.83, "density_g_per_cm3": 11.24, "volume_Å3_per_atom": 15.16, "magnetic_order": "antiferromagnetic", "kind_of_order_is_decided_in_this_method": false, "net_moment_μB_per_formula_unit": 0.0, "formation_energy_with_spin_orbit_eV_per_atom": -0.658, "band_gap_with_spin_orbit_eV": 0.0, "states_at_fermi_level_with_spin_orbit_per_eV_per_atom": 0.36, "dimensions_of_bonding": 3, "is_polar": false, "nearest_neighbours_Å": {"Ni–Zn": 2.74, "Zr–Ni": 2.74, "Zr–Pt": 2.74}, "neighbours": {"Zr": "4 Ni at 2.74 Å, 4 Pt at 2.74 Å and 4 Zn at 2.86 Å [cuboctahedron]", "Ni": "4 Zr at 2.74 Å, 4 Zn at 2.74 Å and 4 Pt at 2.86 Å [cuboctahedron]", "Pt": "4 Zr at 2.74 Å, 4 Zn at 2.74 Å and 4 Ni at 2.86 Å [cuboctahedron]", "Zn": "4 Ni at 2.74 Å, 4 Pt at 2.74 Å and 4 Zr at 2.86 Å [cuboctahedron]"}, "lowest_mixture_of_other_formulas": [{"formula": "ZrNi4Zn", "space_group": "F-43m", "share_of_atoms": 0.375, "formation_energy_eV_per_atom": -0.399, "structure_is_from": "the Materials Project"}, {"formula": "ZrPtZn", "space_group": "Cmcm", "share_of_atoms": 0.375, "formation_energy_eV_per_atom": -0.914, "structure_is_from": "Alexandria"}, {"formula": "ZrPt2Zn", "space_group": "Pmmn", "share_of_atoms": 0.25, "formation_energy_eV_per_atom": -0.978, "structure_is_from": "OQMD"}], "energy_above_that_mixture_meV_per_atom": 71}, "structure": {"cell": {"a": 4.041, "c": 7.426}, "sites": [["Zr", "2a", 0, 0, 0], ["Ni", "2c", 0, 0.5, 0.25], ["Pt", "2d", 0, 0.5, 0.75], ["Zn", "2b", 0, 0, 0.5]], "relaxed_in": "r²SCAN", "before_relaxation": {"source": "a calculated one from the Alexandria database", "space_group": "I-4m2", "cell": {"a": 4.059, "c": 7.562}, "sites": [["Zr", "2a", 0, 0, 0], ["Ni", "2c", 0, 0.5, 0.25], ["Pt", "2d", 0, 0.5, 0.75], ["Zn", "2b", 0, 0, 0.5]]}}, "notes_on_the_results": {"notes": ["The magnetic order is undecided, since the lowest states are too close to rank with confidence. DFT often gives a metal weak moments that the real one lacks, so this one's may not be real."]}, "run_times": {"relaxation_and_ground_state": ["The learned potential PET-OMat, first guess at the structure, which DFT may not use (4 atoms): 9 s on 4 vCPUs (AMD EPYC).", "r²SCAN single point, 6 runs: from 7 s (4 atoms, 147 k-points, spin-polarised) to 45 s (8 atoms, 288 k-points, spin-polarised, light settings) on 4 vCPUs, summing to 2.5 min.", "r²SCAN single point (8 atoms, 1,728 k-points, spin-polarised): 22 s on 16 vCPUs (AMD EPYC).", "r²SCAN relaxation (4 atoms, 600 k-points, spin-polarised, 5 steps): 21 s on 4 vCPUs (AMD EPYC).", "r²SCAN relaxation, 2 runs (spin-polarised, 5 steps): 26 s (4 atoms, 3,456 k-points) and 61 s (8 atoms, 1,728 k-points) on 16 vCPUs (AMD EPYC).", "r²SCAN single point with band energies (8 atoms, 1,728 k-points, bands at 190 k-points, spin-polarised): 37 s on 16 vCPUs (AMD EPYC).", "r²SCAN single point with density of states (8 atoms, 144 k-points, 1,152-point k-mesh for the density of states, spin-polarised): 47 s on 4 vCPUs (AMD EPYC).", "r²SCAN+SOC single point with density of states (8 atoms, 144 k-points, 1,152-point k-mesh for the density of states): 26 s on 16 vCPUs (AMD EPYC).", "Together these used 61 vCPU-minutes."]}}